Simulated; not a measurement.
{"formula": "Sr7W4O19", "space_group": "C2/m", "property": "large polarons", "method": {"name": "r²SCAN, by Fröhlich's model and Feynman's solution of it, from the band masses, the Born charges and the vibrations at Γ", "program": "dft", "known_error": "In our tests on six simple semiconductors and halides, the electrons' coupling lay within 20% of the value that follows from measurements in five (listed by Devreese, arXiv:cond-mat/0004497) and was half of it in CuCl (whose measured phonon we took from memory), and holes, edges of d or f bands and compounds of Pb, Bi or Po weren't tested."}, "notes": ["Spin–orbit coupling is left out. Where an edge is made of the levels of W, other than s levels, it can change that carrier's mass severalfold, and the other values change with the mass.", "Masses are in electron masses, at the polar phonons' energy from each band edge, and α is the Fröhlich coupling. The model leaves out short-range forces, which can trap a carrier whatever its α.", "Here k is in the reciprocal vectors of the cell that is given.", "The remaining notes are on the crystal's structure and ground state.", "In a wide-gap oxide of Ti, V, Nb, Ta, Mo or W, the gap in r²SCAN is typically 0 to 15% below the measured edge of absorption, by our tests."], "caution": "Some of these results are doubtful; see the notes after them.", "structure": {"cell": {"a": 13.728, "b": 5.597, "c": 10.442, "beta": 98.17}, "sites": [["Sr", "2a", 0, 0, 0], ["Sr", "4i", 0.0829, 0, 0.6615], ["Sr", "4i", 0.2924, 0, 0.9125], ["Sr", "4i", 0.3604, 0, 0.5474], ["W", "4i", 0.1748, 0, 0.2825], ["W", "4i", 0.4638, 0, 0.1808], ["O", "2b", 0, 0.5, 0], ["O", "4i", 0.1007, 0, 0.4277], ["O", "4i", 0.1949, 0, 0.1118], ["O", "4i", 0.4535, 0, 0.3559], ["O", "8j", 0.0713, 0.2598, 0.2149], ["O", "8j", 0.1219, 0.2549, 0.8706], ["O", "8j", 0.2426, 0.2582, 0.6539]], "relaxed_in": "r²SCAN", "starting_structure": "a calculated one from the Materials Project"}, "values": {"electron_frohlich_coupling": null, "electron_polaron_binding_meV": null, "electron_polaron_mass_m_e": null, "hole_frohlich_coupling": null, "hole_polaron_binding_meV": null, "hole_polaron_mass_m_e": null, "mean_longitudinal_polar_phonon_meV": null}, "ground_state": {"method": "r²SCAN", "program": "dft", "energy_above_hull_meV_per_atom": 0, "magnetic_order": "none"}, "notes_on_the_results": {"notes": ["A vibration at Γ is imaginary, at 37i cm⁻¹, so the crystal would distort. That vibration's kinetic energy is 83% O and 16% Sr.", "ε∞ is 4.24. What follows is for the undistorted crystal, and leaves out any vibration that stays imaginary with the long wave's own field. By the others, 1/ε∞ − 1/ε₀, as a mean over directions, is 0.208. The longitudinal polar modes that screen most lie between 26 and 99 meV. One mean stands for them only roughly. Of all this, only ε∞ counts as a value.", "Electrons, at the zone-boundary point k = (1, 0, 0): the conductivity mass is 1.1, and α uses ⟨√m⟩² = 2.4. Summed over the polar modes, α is 5.01, and with a mean phonon of 60 meV the length √(ħ/2mω) is 5.2 Å. The polaron is bound by 322 meV, and its mass is 24. With the band's anisotropy, the coupling is taken to add to the polaron's mass as α = 7.54 would in a round band. By direction and band, the masses run from about 0.49 to 24 or more, so one mass stands for them only roughly. The polaron's mass is unsure, since at so strong a coupling it rises steeply with any error in α, and the carrier may trap itself. None of these numbers for the electrons counts as a value, since the crystal would distort, and since in r²SCAN another valley at a point near k = (0.19, 0, 0.2), or a flat stretch of the band, lies within 0.05 eV of their edge, and the model leaves that out.", "Holes, at the zone-boundary point k = (0, 0, 0.5): the conductivity mass is 0.84, and α uses ⟨√m⟩² = 6.0. Summed over the polar modes, α is 7.96, and with a mean phonon of 60 meV the length √(ħ/2mω) is 3.3 Å. The polaron is bound by 579 meV, and its mass is 6.1. With the band's anisotropy, the coupling is taken to add to the polaron's mass as α = 6.10 would in a round band. By direction and band, the masses run from about 2.2 to 17 or more, so one mass stands for them only roughly. The polaron's binding and mass are unsure, since so strongly coupled a carrier may well trap itself and hop, which a large polaron's model doesn't describe. None of these numbers for the holes counts as a value, since the crystal would distort, and since in some directions their band turns back short of the energy at which its mass is fitted, which can make the conductivity mass several times too light, and since in r²SCAN another valley at the zone-boundary point k = (0.5, 0.5, −0.5), or a flat stretch of the band, lies within 0.05 eV of their edge, and the model leaves that out."]}, "run_times": {"this_property": ["r²SCAN DFPT Γ-point phonons, permittivity and Born charges with their ground state (30 atoms, 30 k-points, further k-points of its own for the field's response): 1.7 min on 16 vCPUs (AMD EPYC).", "r²SCAN single point with band energies, 7 runs (30 atoms, 30 k-points): from 8 s (bands at 11 k-points) to 22 s (bands at 105 k-points) on 16 vCPUs (AMD EPYC), summing to 1.8 min.", "Together these used 56 vCPU-minutes."]}}